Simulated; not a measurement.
{"material": "Hf0.5Zr0.5O2 with Al on 12.5% of the cation sites, Ge on 6.25% of the cation sites and compensating vacancies on 3.12% of the O sites, stress-free", "wanted": "its permittivity, stiffness and piezoelectric constants", "series": ["Hf0.5Zr0.5O2 with 4 Al on cation sites, 2 X on cation sites and 2 anion vacancies, in a cell of 32 formula units, stress-free: the element X changes", "Hf0.5Zr0.5O2 with 2n Al on cation sites, n Ge on cation sites and n anion vacancies, in a cell of 32 formula units, stress-free: the number n changes", "Fluorite oxides with 4 Al on cation sites, 2 Ge on cation sites and 2 anion vacancies, in a cell of 32 formula units, stress-free: the host changes", "Hf0.5Zr0.5O2 with 4 X on cation sites, 2 Ge on cation sites and 2 anion vacancies, in a cell of 32 formula units, stress-free: the element X changes"], "method": "Plane-wave PAW DFT in our DFT code, at 0 K, in a neutral periodic cell of 32 formula units, Hf13Zr13Al4Ge2O62, with a smooth cutoff centred at 570 eV (510 in HSE06). Structures were searched with the learned potential PET-MAD, and relaxed on the forces of r²SCAN+rVV10. The cations are in one fixed quasi-random arrangement. Vacancies and guest anions are on the lowest sites that a search of each stress-free phase found. The search for the tetragonal phase leans against forms in which Hf and Zr lose their eighth bond, so such a form can lie lower. The cell's edges are relaxed and its angles held, but for the monoclinic one. Values in r²SCAN, PBEsol, LDA and HSE06 are each relaxed again in that functional, on its own lattice. Gaps are between the last filled and the first empty level on four k-points that include Γ, after a search for lower electronic states. Optical permittivities and Born charges are by perturbation theory, on k-points that our DFT code refines. The ions' harmonic response, the stiffness and the Berry phases are by finite differences on the k-point (¼, ¼, ¼), and in HSE06 on those four points.", "definitions": "Permittivities are relative and at fixed strain, stiffnesses are at fixed field, and piezoelectric constants are the proper ones. All are those of one domain, with no part from moving walls, hopping defects or a change of phase. Axes 1, 2 and 3 are x, y and z, which lie along or near each cell's a, b and c. In the polar phase a is the long axis, and c points along the polarisation as counted from the fluorite structure. The tetragonal phase has a cell like the fluorite's, and its fourfold axis is that of its largest shift, which is usually a. d33f is along c, with the plane across it clamped. A mean is a third of the trace. The effective polar frequency is that at which one vibration with all the Born charges' strength would give the ions' part of the permittivity. The shifts are means along axis 3, for a field or a strain along it, and linearity is tested only there. Coordinations are Hoppe's effective ones.", "known_errors": ["Mean errors of r²SCAN+rVV10 against measurements at room temperature, with marks that were set beforehand: monoclinic and polar fluorites' static permittivity, 17% on 4 values (mark 25%); bulk yttria-stabilised zirconia's static permittivity, 21% on 4 values (mark 20%) and 44% on 1 change with doping, which misses; doped tetragonal and cubic films' static permittivity, 41% on 6 values (mark 25%), which misses; yttria-stabilised zirconia's optical permittivity, 9% on 1 value (mark 10%).", "For HfO2 and its alloys alone, the sizes were off by these amounts: static permittivity −31 to +145% (8 values).", "For ZrO2 and its alloys alone, the sizes were off by these amounts: static permittivity −11 to +27% (6 values); optical permittivity +9% (1 value).", "Laboratories differ by up to about half on these permittivities. Stiffnesses, piezoelectric constants, strained films and uncompensated vacancies weren't checked against measurements.", "Against denser k-meshes, in one or two doped cells, the semilocal permittivities, stiffnesses and e33 moved by 0.2% at most, and the shears' e by under 2%, but the one k-point splits tetragonal HfO2's two equal principal values by up to 6%.", "In 16 polar cells VASP, along our DFT code's patterns of shifts, differed on average by 2.9% in the ions' part of ε33, 3.7% in e33 and 0.6% in C33.", "In 3 doped hafnias, the standard deviation between two or three quasi-random arrangements was 0 to 2% in the monoclinic phase's mean static permittivity, 1 to 5% in the polar one's, 18 to 39% in the tetragonal one's and 7 to 43% in e33.", "In 5 doped zirconias, the standard deviation between two or three quasi-random arrangements was 0 to 1% in the monoclinic phase's mean static permittivity, 1 to 10% in the polar one's, 2 to 7% in the tetragonal one's and 3 to 32% in e33."], "doubts": ["Some of these results are doubtful; see the notes after them."], "phases": {"polar orthorhombic (Pca2₁)": {"mean_static_permittivity": {"r²SCAN+rVV10": 22.9, "PBEsol": 24.0, "LDA": 22.8}, "static_permittivity_11_22_33": {"r²SCAN+rVV10": [19.3, 23.3, 26.1], "PBEsol": [20.4, 24.5, 27.0], "LDA": [19.0, 23.8, 25.6]}, "mean_optical_permittivity": {"r²SCAN+rVV10": 4.59, "PBEsol": 5.0, "LDA": 5.01}, "e33_C_per_m2": {"r²SCAN+rVV10": -1.71, "PBEsol": -1.6}, "e31_C_per_m2": {"r²SCAN+rVV10": -1.83, "PBEsol": -1.68}, "e32_C_per_m2": {"r²SCAN+rVV10": -1.34, "PBEsol": -1.27}, "e15_C_per_m2": {"r²SCAN+rVV10": -0.32, "PBEsol": -0.26}, "e24_C_per_m2": {"r²SCAN+rVV10": 0.27, "PBEsol": 0.29}, "d33_pm_per_V": {"r²SCAN+rVV10": -4.1, "PBEsol": -3.8}, "d31_pm_per_V": {"r²SCAN+rVV10": -6.8, "PBEsol": -6.0}, "d32_pm_per_V": {"r²SCAN+rVV10": -0.9, "PBEsol": -1.1}, "d15_pm_per_V": {"r²SCAN+rVV10": -8.4, "PBEsol": -7.7}, "d24_pm_per_V": {"r²SCAN+rVV10": 4.0, "PBEsol": 4.5}, "d33f_pm_per_V": {"r²SCAN+rVV10": -5.76, "PBEsol": -5.54}, "C11_C22_C33_GPa": {"r²SCAN+rVV10": [239, 323, 306], "PBEsol": [239, 310, 297]}, "C23_C13_C12_GPa": {"r²SCAN+rVV10": [120, 63, 98], "PBEsol": [115, 67, 98]}, "C44_C55_C66_GPa": {"r²SCAN+rVV10": [74, 43, 87], "PBEsol": [69, 38, 82]}, "Hill_bulk_and_shear_moduli_GPa": {"r²SCAN+rVV10": [154, 75], "PBEsol": [152, 70]}, "gap_eV": {"r²SCAN+rVV10": 4.14, "PBEsol": 3.51, "LDA": 3.52}, "lattice_constants_A": {"r²SCAN+rVV10": [5.274, 4.965, 5.055], "PBEsol": [5.264, 4.965, 5.05], "LDA": [5.203, 4.929, 5.004]}, "no_value": {"r²SCAN": "It relaxed to a structure nearer to the Pbcn phase. It ended 0.37 Å rms from the pure Pbcn phase, with 5 atoms over 0.7 Å from its sites, and 50% of the way to the polar phase.", "LDA": "It's unstable against some strain, so nothing that rests on its stiffness is given.", "HSE06": "It relaxed to a structure nearer to the Pbcn phase. It ended 0.36 Å rms from the pure Pbcn phase, with 6 atoms over 0.7 Å from its sites, and 42% of the way to the polar phase."}, "what_explains_them_in_r²SCAN+rVV10": {"volume_per_cation_site_A3": 33.09, "density_g_per_cm3": 7.451, "by_element": {"Al": {"coordination": 4.7, "bond_A": 1.861, "bader_charge_e": 2.59, "mean_born_charge_e": 3.27, "shift_against_O_pm_per_MV_per_cm": 0.48, "shift_against_O_pm_per_percent_of_strain": -0.67}, "Hf": {"coordination": 5.9, "bond_A": 2.089, "bader_charge_e": 2.71, "mean_born_charge_e": 5.13, "shift_against_O_pm_per_MV_per_cm": 1.0, "shift_against_O_pm_per_percent_of_strain": -0.99}, "Zr": {"coordination": 6.4, "bond_A": 2.131, "bader_charge_e": 2.69, "mean_born_charge_e": 5.22, "shift_against_O_pm_per_MV_per_cm": 1.01, "shift_against_O_pm_per_percent_of_strain": -1.34}, "Ge": {"coordination": 5.2, "bond_A": 1.893, "bader_charge_e": 2.51, "mean_born_charge_e": 4.33, "shift_against_O_pm_per_MV_per_cm": 0.58, "shift_against_O_pm_per_percent_of_strain": -1.99}, "O": {"coordination": 2.9, "bond_A": 2.052, "bader_charge_e": -1.38, "mean_born_charge_e": -2.52}}, "largest_shear_stress_that_the_held_shape_leaves_GPa": 1.9, "anions'_mean_polar_shift_A": 0.174, "vacancies'_and_guest_anions'_sites": [{"what": "anion vacancy", "bonded_sites": ["Al", "Al", "Hf"], "nearest_dopant_A": 2.1, "nearest_vacancy_A": 2.5}, {"what": "anion vacancy", "bonded_sites": ["Al", "Al", "Hf", "Zr"], "nearest_dopant_A": 2.1, "nearest_vacancy_A": 2.5}], "effective_polar_frequency_per_cm": 298, "ions'_part_of_the_permittivity_33": {"linear": 21.4, "between fields of ±1 MV/cm": 21.5}, "with_the_ions_clamped": {"e33_C_per_m2": 0.39, "C33_GPa": 426}, "ions'_part_of_e33_C_per_m2": {"linear": -2.1, "between strains of ±0.5%": -2.13}}}, "tetragonal (P4₂/nmc)": {"mean_static_permittivity": {"r²SCAN+rVV10": 24.3, "r²SCAN": 25.4, "PBEsol": 26.0, "LDA": 24.3, "HSE06": 25.1}, "static_permittivity's_principal_values": {"r²SCAN+rVV10": [19.4, 23.8, 29.6], "r²SCAN": [19.8, 25.0, 31.4], "PBEsol": [20.7, 25.7, 31.5], "LDA": [19.8, 23.8, 29.3], "HSE06": [19.7, 24.4, 31.1]}, "mean_optical_permittivity": {"r²SCAN+rVV10": 4.61, "r²SCAN": 4.58, "PBEsol": 5.01, "LDA": 5.01, "HSE06": 4.3}, "Hill_bulk_and_shear_moduli_GPa": {"r²SCAN+rVV10": [197, 82]}, "gap_eV": {"r²SCAN+rVV10": 4.37, "r²SCAN": 4.4, "PBEsol": 3.89, "LDA": 3.87, "HSE06": 5.57}, "lattice_constants_A": {"r²SCAN+rVV10": [5.179, 5.021, 5.018], "r²SCAN": [5.201, 5.033, 5.03], "PBEsol": [5.169, 5.02, 5.016], "LDA": [5.114, 4.981, 4.977], "HSE06": [5.192, 5.028, 5.022]}, "share_of_Hf_and_Zr_with_eight_bonds_of_those_that_vacancies_allow": {"r²SCAN+rVV10": 0.56, "r²SCAN": 0.51, "PBEsol": 0.56, "LDA": 0.56, "HSE06": 0.56}, "what_explains_them_in_r²SCAN+rVV10": {"volume_per_cation_site_A3": 32.63, "density_g_per_cm3": 7.557, "by_element": {"Al": {"coordination": 4.7, "bond_A": 1.847, "bader_charge_e": 2.59, "mean_born_charge_e": 3.14, "shift_against_O_pm_per_MV_per_cm": 0.63}, "Hf": {"coordination": 6.6, "bond_A": 2.131, "bader_charge_e": 2.73, "mean_born_charge_e": 5.12, "shift_against_O_pm_per_MV_per_cm": 0.87}, "Zr": {"coordination": 6.4, "bond_A": 2.137, "bader_charge_e": 2.69, "mean_born_charge_e": 5.26, "shift_against_O_pm_per_MV_per_cm": 0.99}, "Ge": {"coordination": 4.2, "bond_A": 1.806, "bader_charge_e": 2.51, "mean_born_charge_e": 4.0, "shift_against_O_pm_per_MV_per_cm": 0.73}, "O": {"coordination": 2.9, "bond_A": 2.051, "bader_charge_e": -1.38, "mean_born_charge_e": -2.51}}, "largest_shear_stress_that_the_held_shape_leaves_GPa": 1.1, "anions'_mean_tetragonal_shift_along_a_b_c_A": [0.33, 0.05, 0.05], "vacancies'_and_guest_anions'_sites": [{"what": "anion vacancy", "bonded_sites": ["Al", "Al", "Hf", "Zr"], "nearest_dopant_A": 2.0, "nearest_vacancy_A": 6.3}, {"what": "anion vacancy", "bonded_sites": ["Al", "Hf", "Hf", "Zr"], "nearest_dopant_A": 2.0, "nearest_vacancy_A": 6.3}], "effective_polar_frequency_per_cm": 286, "ions'_part_of_the_permittivity_33": {"linear": 22.1, "between fields of ±1 MV/cm": 22.1}}}, "monoclinic (P2₁/c)": {"mean_static_permittivity": {"r²SCAN+rVV10": 19.0, "r²SCAN": 18.8, "PBEsol": 20.7, "LDA": 18.9, "HSE06": 17.7}, "static_permittivity's_principal_values": {"r²SCAN+rVV10": [16.8, 18.9, 21.3], "r²SCAN": [16.7, 19.1, 20.4], "PBEsol": [17.9, 20.1, 24.0], "LDA": [16.4, 19.1, 21.1], "HSE06": [16.1, 18.3, 18.9]}, "mean_optical_permittivity": {"r²SCAN+rVV10": 4.46, "r²SCAN": 4.43, "PBEsol": 4.84, "LDA": 4.85, "HSE06": 4.16}, "Hill_bulk_and_shear_moduli_GPa": {"r²SCAN+rVV10": [180, 78]}, "gap_eV": {"r²SCAN+rVV10": 3.93, "r²SCAN": 3.98, "PBEsol": 3.29, "LDA": 3.26, "HSE06": 5.2}, "lattice_constants_A": {"r²SCAN+rVV10": [5.274, 5.079, 5.103], "r²SCAN": [5.295, 5.097, 5.113], "PBEsol": [5.264, 5.078, 5.11], "LDA": [5.21, 5.032, 5.075], "HSE06": [5.29, 5.098, 5.105]}, "what_explains_them_in_r²SCAN+rVV10": {"angles_deg": [90.0, 90.0, 98.8], "volume_per_cation_site_A3": 33.78, "density_g_per_cm3": 7.3, "by_element": {"Al": {"coordination": 4.8, "bond_A": 1.876, "bader_charge_e": 2.59, "mean_born_charge_e": 3.3, "shift_against_O_pm_per_MV_per_cm": 1.19}, "Hf": {"coordination": 6.4, "bond_A": 2.111, "bader_charge_e": 2.72, "mean_born_charge_e": 5.09, "shift_against_O_pm_per_MV_per_cm": 0.63}, "Zr": {"coordination": 6.4, "bond_A": 2.124, "bader_charge_e": 2.68, "mean_born_charge_e": 5.13, "shift_against_O_pm_per_MV_per_cm": 0.58}, "Ge": {"coordination": 5.1, "bond_A": 1.872, "bader_charge_e": 2.51, "mean_born_charge_e": 4.11, "shift_against_O_pm_per_MV_per_cm": 0.78}, "O": {"coordination": 3.0, "bond_A": 2.057, "bader_charge_e": -1.38, "mean_born_charge_e": -2.49}}, "largest_shear_stress_that_the_held_shape_leaves_GPa": 0.8, "vacancies'_and_guest_anions'_sites": [{"what": "anion vacancy", "bonded_sites": ["Al", "Ge", "Hf"], "nearest_dopant_A": 2.0, "nearest_vacancy_A": 2.8}, {"what": "anion vacancy", "bonded_sites": ["Al", "Ge", "Hf"], "nearest_dopant_A": 2.1, "nearest_vacancy_A": 2.8}], "effective_polar_frequency_per_cm": 329, "ions'_part_of_the_permittivity_33": {"linear": 15.3, "between fields of ±1 MV/cm": 17.1}}}}, "changes": {"from": "Hf0.5Zr0.5O2, stress-free", "the polar phase's mean static permittivity": {"r²SCAN+rVV10": 0.0, "PBEsol": -0.2, "LDA": 0.1, "methods_agree_on_the_sign": "too close to tell"}, "the polar phase's e33, in C/m²": {"r²SCAN+rVV10": -0.19, "PBEsol": -0.16, "methods_agree_on_the_sign": "yes"}, "the polar phase's d33 with its plane clamped, in pm/V": {"r²SCAN+rVV10": -1.88, "PBEsol": -1.72, "methods_agree_on_the_sign": "yes"}, "the tetragonal phase's mean static permittivity": {"r²SCAN+rVV10": -35.9, "r²SCAN": -51.9, "PBEsol": -37.4, "LDA": -21.9, "HSE06": -37.8, "methods_agree_on_the_sign": "yes"}, "the monoclinic phase's mean static permittivity": {"r²SCAN+rVV10": 0.5, "r²SCAN": 0.0, "PBEsol": 1.3, "LDA": 0.4, "HSE06": -0.4, "methods_agree_on_the_sign": "no"}}, "r²SCAN+rVV10_structure_of_the_polar_phase": {"cell_A": [[10.547, 0.0, 0.0], [0.0, 9.93, 0.0], [0.0, 0.0, 10.111]], "fractional_positions": {"Al": "0.9648 0.0088 0.9930; 0.5015 0.5185 0.4477; 0.5306 0.2308 0.2320; 0.2486 0.4881 0.7997", "Hf": "0.9769 0.0017 0.5103; 0.0160 0.7758 0.2522; 0.9969 0.5161 0.4919; 0.0185 0.2587 0.7578; 0.7325 0.7632 0.4949; 0.7276 0.2624 0.4947; 0.5293 0.7606 0.2322; 0.4727 0.4694 0.0281; 0.5280 0.2578 0.7618; 0.2810 0.0039 0.2478; 0.2295 0.7538 0.0110; 0.2252 0.7834 0.5066; 0.2232 0.2500 0.0137", "Zr": "0.0136 0.7666 0.7701; 0.9781 0.4958 0.0088; 0.0147 0.2537 0.2567; 0.7617 0.9897 0.7476; 0.7663 0.9939 0.2334; 0.7245 0.7199 0.9598; 0.7649 0.4883 0.2623; 0.7320 0.2647 0.0074; 0.4922 0.9804 0.9837; 0.4869 0.9958 0.4985; 0.2610 0.9943 0.7661; 0.2658 0.4900 0.2696; 0.2408 0.2573 0.5066", "Ge": "0.7915 0.4944 0.7293; 0.5033 0.7121 0.7249", "O": "0.8461 0.8645 0.8821; 0.8840 0.8576 0.6286; 0.8612 0.8611 0.3770; 0.9188 0.8920 0.1306; 0.9018 0.6080 0.8371; 0.8180 0.5978 0.5727; 0.9301 0.6021 0.3257; 0.8094 0.5907 0.0832; 0.8473 0.3678 0.8708; 0.9271 0.3974 0.6418; 0.8705 0.3607 0.3880; 0.8836 0.3563 0.1309; 0.9282 0.0956 0.8291; 0.8206 0.1093 0.5879; 0.9245 0.0969 0.3365; 0.8206 0.0980 0.0661; 0.5798 0.8394 0.8415; 0.6388 0.9053 0.6046; 0.6131 0.9018 0.3559; 0.6547 0.8745 0.0963; 0.6681 0.6179 0.7911; 0.5500 0.6505 0.5588; 0.6820 0.6608 0.3250; 0.5630 0.6425 0.0631; 0.5930 0.3765 0.9042; 0.6753 0.3750 0.6624; 0.6240 0.4127 0.4002; 0.6274 0.3787 0.1494; 0.6647 0.1382 0.8407; 0.5588 0.1755 0.5761; 0.6788 0.1680 0.3199; 0.5718 0.1380 0.0856; 0.3401 0.8656 0.8919; 0.3840 0.8297 0.6380; 0.3633 0.8683 0.3822; 0.4032 0.8634 0.1269; 0.4068 0.5838 0.7930; 0.4357 0.6006 0.3083; 0.3109 0.5825 0.0824; 0.3489 0.3636 0.8919; 0.3650 0.4100 0.4491; 0.3902 0.3415 0.1676; 0.4294 0.0949 0.8206; 0.3189 0.0842 0.5804; 0.4348 0.1176 0.3330; 0.3244 0.0909 0.0701; 0.0921 0.8957 0.9063; 0.1268 0.9042 0.6432; 0.1112 0.9021 0.3950; 0.1673 0.8687 0.1596; 0.1645 0.6441 0.8443; 0.0868 0.6593 0.5963; 0.1788 0.6511 0.3569; 0.0599 0.6572 0.0885; 0.1028 0.3925 0.8886; 0.2027 0.3864 0.6595; 0.1172 0.3897 0.3920; 0.1345 0.3908 0.1395; 0.1776 0.1585 0.8358; 0.0693 0.1694 0.5786; 0.1847 0.1623 0.3240; 0.0637 0.1425 0.0785"}}, "notes_on_the_results": {"doubts": ["In r²SCAN+rVV10 and PBEsol the polar cell lies 25% of the way from the pure phase to the monoclinic phase, so its piezoelectric constants can be far from an undistorted one's.", "In LDA the polar cell would deform if it were wholly free, so its permittivity is only that of a held cell.", "In every method the tetragonal cell has distorted with the cell's own period, and only 51 to 56% of the Hf and Zr that could have eight bonds keep them. That can halve its permittivity."]}, "run_times": ["one phase's search with PET-MAD, and its r²SCAN+rVV10 relaxations in our DFT code, 6 runs (94 atoms): 803 to 5,015 s each on 8 vCPUs (AMD EPYC, Intel Xeon).", "r²SCAN+rVV10 relaxations and responses to fields and strains, for 3 phases, in our DFT code (94 atoms): 2,922 s on 16 vCPUs (AMD EPYC).", "the phases relaxed again in r²SCAN, in our DFT code, with steps from PET-MAD (94 atoms): 166 s on 8 vCPUs (AMD EPYC).", "r²SCAN relaxations and responses to fields and strains, for 2 phases, in our DFT code (94 atoms): 1,899 s on 16 vCPUs (AMD EPYC 9755).", "the phases relaxed again in PBEsol, in our DFT code, with steps from PET-MAD (94 atoms): 211 s on 8 vCPUs (Intel Xeon).", "PBEsol relaxations and responses to fields and strains, for 3 phases, in our DFT code (94 atoms): 1,922 s on 16 vCPUs (Intel Xeon).", "the phases relaxed again in LDA, in our DFT code, with steps from PET-MAD (94 atoms): 218 s on 8 vCPUs (AMD EPYC 9755).", "LDA relaxations and responses to fields and strains, for 3 phases, in our DFT code (94 atoms): 2,014 s on 16 vCPUs (AMD EPYC 9755).", "HSE06 relaxations and responses to fields and strains, for 3 phases, in our DFT code (94 atoms): 28,848 s on 16 vCPUs (Intel Xeon 6975P-C)."]}